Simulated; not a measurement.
{"formula": "Li2Bi(CO3)(PO4)", "space_group": "P2_1", "property": "relaxed structure and formation energy", "method": {"name": "r²SCAN", "program": "dft", "known_error": "On oxides and halides in our tests, it missed measured formation enthalpies by 0.07 eV per atom and volumes by 1% on average. Its competing phases and elements may have used any of our builds. Put on one zero, their energies agreed within 0.13 meV per atom in nine of ten, but about one magnetic run in fifty ended in another state."}, "notes": ["A learned potential took the relaxation's first steps, and DFT finished it. No distortion of lower symmetry was looked for, except any that an order of spins or orbitals brings, so the crystal may be unstable against one.", "The values with spin–orbit coupling rest on a further run, with no atom moved. All the others leave it out. In our tests on four compounds of Pb, formation energies lay 0.12 eV per atom below measured enthalpies on average without the coupling, and 0.03 below with it.", "The hull is built from a list of measured and predicted phases of these elements, in the same method. Most of those were relaxed by a learned potential and then loosely by DFT, which in a few left the potential's cell as it was.", "Without spin–orbit coupling, which lowers free atoms of Tl, Pb, Bi and Po, the cohesive energy is too high.", "A label such as Li1 counts that element's sites, in the structure's order.", "With spin–orbit coupling a gap in r²SCAN is usually too narrow, so it needn't be nearer the real one than the gap without."], "caution": "Some of these results are doubtful; see the notes after them.", "values": {"formation_energy_eV_per_atom": -2.015, "energy_above_hull_meV_per_atom": 41, "cohesive_energy_eV_per_atom": 5.04, "band_gap_eV": 4.39, "gap_is_direct": false, "least_direct_gap_eV": 4.52, "density_g_per_cm3": 4.22, "volume_Å3_per_atom": 12.38, "magnetic_order": "none", "formation_energy_with_spin_orbit_eV_per_atom": -1.97, "band_gap_with_spin_orbit_eV": 3.49, "least_direct_gap_with_spin_orbit_eV": 3.55, "dimensions_of_bonding": 3, "is_polar": true, "nearest_neighbours_Å": {"C–O": 1.26, "P–O": 1.54, "Li–O": 1.91, "Bi–O": 2.28}, "neighbours": {"Li1": "4 O at 1.94 to 2.23 Å [LiO₄, with angles of 86 to 126°]", "Li2": "4 O at 1.91 to 1.95 Å [LiO₄ tetrahedron, angles 101 to 127°]", "Bi": "7 O (6 at 2.28 to 2.54 and 1 at 2.96 Å) [1 more O at 3.39 Å]", "C": "3 O (1 at 1.26, 1 at 1.29 and 1 at 1.31 Å)", "P": "4 O (3 at 1.54 and 1 at 1.55 Å)", "O1, O3 and O6": "1 P at 1.54 to 1.55 Å, 1 Li at 1.91 to 2.01 Å and 1 Bi at 2.32 to 2.38 Å", "O2": "1 C at 1.31 Å, 2 Li at 2.07 and 2.23 Å and 1 Bi at 2.54 Å", "O4": "1 P at 1.54 Å and 2 Bi at 2.28 and 2.96 Å", "O5": "1 C at 1.29 Å, 1 Li at 1.94 Å and 1 Bi at 2.53 Å", "O7": "1 C at 1.26 Å and 2 Li at 1.93 and 1.94 Å"}, "shortest_distances_of_other_pairs_Å": {"Bi–C": 2.94, "Bi–P": 3.29, "Li–Li": 3.34, "Li–Bi": 3.47}, "lowest_mixture_of_other_formulas": [{"formula": "BiPO4", "space_group": "P2_1/c", "share_of_atoms": 0.5, "formation_energy_eV_per_atom": -2.089, "structure_is_from": "the Materials Project"}, {"formula": "Li2CO3", "space_group": "C2/c", "share_of_atoms": 0.5, "formation_energy_eV_per_atom": -2.024, "structure_is_from": "the Materials Project"}], "energy_above_that_mixture_meV_per_atom": 41}, "structure": {"cell": {"a": 4.817, "b": 6.874, "c": 9.112, "beta": 99.96}, "sites": [["Li", "2a", 0.1384, 0, 0.07], ["Li", "2a", 0.3186, 0.7825, 0.7727], ["Bi", "2a", 0.225, 0.6431, 0.3436], ["C", "2a", 0.4039, 0.6084, 0.0516], ["P", "2a", 0.2279, 0.152, 0.3842], ["O", "2a", 0.0754, 0.3233, 0.296], ["O", "2a", 0.1527, 0.6761, 0.062], ["O", "2a", 0.1409, 0.9693, 0.2892], ["O", "2a", 0.162, 0.1355, 0.5427], ["O", "2a", 0.4415, 0.0446, 0.8287], ["O", "2a", 0.45, 0.6864, 0.5951], ["O", "2a", 0.4882, 0.6067, 0.9278]], "relaxed_in": "r²SCAN", "before_relaxation": {"source": "a calculated one from the Alexandria database", "space_group": "P2_1", "cell": {"a": 4.988, "b": 6.948, "c": 9.163, "beta": 100.09}, "sites": [["Li", "2a", 0.1478, 0, 0.0703], ["Li", "2a", 0.3191, 0.7748, 0.768], ["Bi", "2a", 0.2217, 0.633, 0.3422], ["C", "2a", 0.3926, 0.5997, 0.053], ["P", "2a", 0.227, 0.1431, 0.3868], ["O", "2a", 0.074, 0.3113, 0.2963], ["O", "2a", 0.1464, 0.6664, 0.0624], ["O", "2a", 0.1544, 0.9603, 0.2893], ["O", "2a", 0.1553, 0.1226, 0.5432], ["O", "2a", 0.4587, 0.0356, 0.8255], ["O", "2a", 0.4598, 0.6837, 0.5894], ["O", "2a", 0.4797, 0.6, 0.9304]]}}, "notes_on_the_results": {"notes": ["Through its 4 O, Li1 shares an edge with 1 Bi, and corners with 3 Li (Li–O–Li 121 to 125°), 1 Bi, 3 C and 1 P. Through its 4 O, Li2 shares corners with 1 Li (Li–O–Li 121°), 3 Bi, 2 C and 2 P. Through its 7 O, Bi shares edges with 1 Li, 1 C and 1 P, and corners with 4 Li, 2 Bi and 3 P. Through its 3 O, C shares an edge with 1 Bi, and corners with 5 Li. Through its 4 O, P shares an edge with 1 Bi, and corners with 3 Li and 3 Bi.", "The formation energy is relative to bcc Li, rhombohedral Bi, graphite, black P (measured enthalpies usually start from red P or else from white P, which lies higher) and O₂ molecules.", "Learned potentials relaxed some other structures of this formula and put them higher, and DFT didn't calculate them, so one may still be lower.", "No moments survive from a start with parallel spins.", "The band gap is indirect, from a point near k = (0.23, 0.5, −0.46) to the zone-boundary point k = (0.5, 0, 0). The least direct gap lies at a point near k = (0.44, 0.47, 0.28). Here k is in the reciprocal axes of the conventional cell.", "Without spin–orbit coupling, a wide gap in r²SCAN of an oxide of Bi is typically within about 10% of the measured edge of absorption."]}, "run_times": {"relaxation_and_ground_state": ["The learned potential PET-MAD, first guess at the structure, which DFT may not use (24 atoms): 15 s on 4 vCPUs (Intel Xeon).", "r²SCAN single point, 2 runs (24 atoms): 11 s (24 k-points) and 34 s (36 k-points, spin-polarised) on 4 vCPUs (Intel Xeon).", "r²SCAN single point (24 atoms, 140 k-points): 19 s on 16 vCPUs (Intel Xeon).", "r²SCAN relaxation (24 atoms, 36 k-points, 8 steps): 18 s on 16 vCPUs (Intel Xeon).", "r²SCAN single point with band energies, 4 runs (24 atoms, 36 k-points): from 9 s (bands at 19 k-points) to 50 s (bands at 91 k-points) on 16 vCPUs (Intel Xeon), summing to 97 s.", "r²SCAN single point with band energies (24 atoms, 36 k-points, bands at 17 k-points): 22 s on 4 vCPUs (Intel Xeon).", "r²SCAN+SOC single point with band energies, 2 runs (24 atoms, 24 k-points): 25 s (bands at 15 k-points) and 35 s (with a search for the band edges over many further k-points) on 16 vCPUs (Intel Xeon).", "Together these used 57 vCPU-minutes."]}}